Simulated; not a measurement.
{"formula": "Pd3Cu2Sn", "space_group": "Cmmm", "property": "Bader charges", "method": {"name": "r²SCAN, with Bader's analysis of the density", "program": "our DFT code", "known_error": "In our tests on over 100 crystals, our DFT code's and VASP's mean charges of an element differed by 0.01 e in the median, and by about 0.3 e at most, in perchlorates, where our DFT code's match a calculation with all the electrons."}, "notes": ["Sites are numbered by element in the order of the structure's list, and are given only where an element's atoms differ by 0.05 e or more.", "A Bader charge is not an oxidation state: in a salt it's usually smaller, and in an alloy it also counts how the atoms share the space.", "Our own script averages the atoms' charges, and gives any maximum of the density on a bond between two like atoms of a non-metal or metalloid to those atoms.", "Electrons between the atoms, as in an electride, count as an atom's unless the density has a maximum there.", "The values leave out spin–orbit coupling."], "structure": {"cell": {"a": 4.5, "b": 13.538, "c": 5.783}, "sites": [["Pd", "4k", 0, 0, 0.2382], ["Pd", "8n", 0, 0.3346, 0.2436], ["Cu", "2b", 0.5, 0, 0], ["Cu", "2c", 0.5, 0, 0.5], ["Cu", "4i", 0, 0.1676, 0], ["Sn", "4j", 0, 0.1603, 0.5]], "relaxed_in": "r²SCAN", "starting_structure": "a calculated one from the Alexandria database"}, "values": {"mean_charges_e": {"Pd": -0.4, "Cu": 0.21, "Sn": 0.79}, "charges_of_unlike_sites_e": {"Cu1": 0.2, "Cu2": 0.25, "Cu3": 0.19}, "mean_basin_volumes_Å3": {"Pd": 16.5, "Cu": 11.7, "Sn": 15.2}}, "ground_state": {"method": "r²SCAN", "program": "our DFT code", "energy_above_hull_meV_per_atom": 46, "magnetic_order": "none"}, "run_times": {"this_property": ["Our DFT code, r²SCAN single point with Bader charges (12 atoms, 540 k-points): 12 s on 16 vCPUs (AMD EPYC)."]}}